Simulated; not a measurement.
{"formula": "Ba8RhP3Cl4", "space_group": "R-3m", "property": "orbital make-up of the electronic states", "method": {"name": "r²SCAN+rVV10, with Löwdin's projections of the states", "program": "our DFT code", "known_error": "In our tests on 61 crystals, our DFT code and VASP agreed within 0.05 eV on a centre and 1 point on a share nine times in ten, but another choice of orbitals often changes a share by 10 to 60% of itself, and typically moves a centre by 0.1 eV, or by 0.3 for an early metal's d and 0.7 for a metal's p."}, "notes": ["Our DFT code projects the states on free atoms' orbitals, made orthogonal by Löwdin's method, and our own script averages over energy, so counts and shares are approximate.", "A shell's centre is the mean energy of the middle 80% of its filled states, over all its element's atoms, and its marks are the means around their 10% and 90% points. Its count includes its share of the bonds, so a formally empty shell has one too.", "Energies are from the valence-band top, and states are counted down to −12 eV, or −17 for Ba 5p, P 3p and Cl 3p. A shell may have gaps between its marks, so its centre is a mean and needn't be a level. Weight in a distant band can pull a mark far out, and the centre too.", "The shares of the highest filled and the lowest empty state are means over any states that are degenerate with them. Those within 0.3 eV can differ, since a flatter band nearby can outweigh that state.", "The empty d shell of Ba is projected on for the shares, and not for the counts.", "The d shell of Ba is wide enough to take in part of the neighbours' states, so its weight in the filled states can be too high.", "These states are calculated without spin–orbit coupling, which would split Ba 5p.", "The remaining notes are on the crystal's structure and ground state.", "In our tests on compounds of Rh, Ir, Pd, Pt or Au with oxygen or a halogen, the gap in r²SCAN+rVV10 was typically 30 to 50% narrower than HSE06's, which may itself be too wide."], "caution": "Some of these results are doubtful; see the notes after them.", "structure": {"cell": {"a": 9.178, "c": 22.48}, "sites": [["Ba", "6c", 0, 0, 0.2574], ["Ba", "18h", 0.1637, 0.8363, 0.0738], ["Rh", "3a", 0, 0, 0], ["P", "9e", 0.5, 0, 0], ["Cl", "3b", 0, 0, 0.5], ["Cl", "9d", 0.5, 0, 0.5]], "relaxed_in": "r²SCAN+rVV10", "starting_structure": "a calculated one from the Alexandria database"}, "values": {"filled_shells": {"Ba 5p": {"electrons_per_atom": 6.0, "centre_eV": -12.81, "lower_mark_eV": -13.1, "upper_mark_eV": -12.5}, "Rh 4d": {"electrons_per_atom": 9.1, "centre_eV": -0.53, "lower_mark_eV": -0.8, "upper_mark_eV": -0.3}, "P 3p": {"electrons_per_atom": 5.0, "centre_eV": -0.46, "lower_mark_eV": -1.3, "upper_mark_eV": -0.2}, "Cl 3p": {"electrons_per_atom": 5.8, "centre_eV": -4.64, "lower_mark_eV": -4.9, "upper_mark_eV": -4.4}}, "shares_within_0.3_eV_of_the_valence_band_top_percent": {"P 3p": 53, "Ba 5d": 28, "Rh 4d": 5, "Cl 3p": 1, "the rest": 13}, "shares_within_0.3_eV_of_the_conduction_band_bottom_percent": {"Ba 5d": 81, "Rh 4d": 4, "P 3p": 2, "Cl 3p": 1, "the rest": 12}, "shares_of_the_highest_filled_state_percent": {"Ba 5d": 39, "P 3p": 12, "Rh 4d": 4, "Cl 3p": 3, "the rest": 42}, "shares_of_the_lowest_empty_state_percent": {"Ba 5d": 85, "Rh 4d": 11, "the rest": 4}}, "ground_state": {"method": "r²SCAN+rVV10", "program": "our DFT code", "energy_above_hull_meV_per_atom": 0, "magnetic_order": "none"}, "notes_on_the_results": {"notes": ["The highest energy at which Ba 5p holds most of the states is −12.58 eV, and the next band begins 4.75 eV above that.", "The rest of the states lies in shells that aren't named, such as most elements' outer s, or in no orbital, as between the atoms. At the highest filled state it is so large that the named shells are a poor description. Most metals' empty p shells aren't projected on, so their neighbours' counts and shares take in part of that weight."]}, "run_times": {"this_property": ["Our DFT code, r²SCAN+rVV10 single point with density of states, 2 runs (16 atoms, 4×4×4 k-mesh, 8×8×8 k-mesh for the density of states): 22 to 51 s each on 16 vCPUs.", "Of these, the runs added for the analysis of the shells (methods run: r²SCAN+rVV10) used 14 vCPU-minutes.", "Of these, the runs added for the analysis of the band edges (methods run: r²SCAN+rVV10) used 5.9 vCPU-minutes.", "A calculation may also rest on runs that weren't added for it."]}}